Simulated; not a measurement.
{"formula": "Ag2MgSnS4", "space_group": "I-4", "property": "dielectric response", "method": {"name": "r²SCAN perturbation theory, at 0 K", "program": "dft", "known_error": "In our tests against measurements, in r²SCAN, electronic permittivities over 5, in transition metals' compounds, were typically 16% too high (12 crystals), and static ones under 20 in those compounds were 13% off (10, mostly measured at room temperature)."}, "notes": ["In our tests on crystals that have gaps under 1.5 eV and no Pb or Bi, the electronic permittivity was up to 40% off.", "The indices and the reflectance, at normal incidence, hold well below the gap and above the vibrations, and the polarisability is by Clausius and Mossotti's relation. A single permittivity is a mean over directions, and the single index and the reflectance follow from the mean electronic permittivity. The principal indices are listed lowest first, and the birefringence is their spread.", "Tensors have x along a and y in the plane of a and b, and a Born tensor is that of the atom at its site's listed position, with a row for each direction of the field. An element's sites are numbered in the structure's order.", "The listed frequencies are harmonic, at Γ and transverse, with each degenerate set given once. Stability away from Γ wasn't calculated.", "The static permittivity is for a cell that keeps its shape, so it leaves out any part from a piezoelectric strain.", "The values leave out spin–orbit coupling.", "The remaining notes are on the crystal's structure and ground state.", "r²SCAN puts Cu's and Ag's filled d levels too high, so such a compound's gap is typically 0.6 to 1.1 eV too narrow, and can close."], "values": {"static_permittivity": 8.41, "electronic_permittivity": 5.87, "ionic_permittivity": 2.53, "refractive_index": 2.42, "principal_refractive_indices": [2.401, 2.434, 2.434], "birefringence": 0.033, "reflectance_below_the_gap": 0.173, "electronic_polarisability_Å3_per_formula_unit": 28.3, "static_permittivity_tensor": [[8.4, 0, 0], [0, 8.4, 0], [0, 0, 8.41]], "electronic_permittivity_tensor": [[5.93, 0, 0], [0, 5.93, 0], [0, 0, 5.77]], "born_charges_e": [{"site": "Ag1", "mean": 1.06, "tensor": [[1.01, -0.08, 0], [0.08, 1.01, 0], [0, 0, 1.15]]}, {"site": "Ag2", "mean": 1.08, "tensor": [[1.21, 0.09, 0], [-0.09, 1.21, 0], [0, 0, 0.82]]}, {"site": "Mg", "mean": 2.01, "tensor": [[1.9, -0.35, 0], [0.35, 1.9, 0], [0, 0, 2.21]]}, {"site": "Sn", "mean": 3.12, "tensor": [[3.15, -0.31, 0], [0.31, 3.15, 0], [0, 0, 3.06]]}, {"site": "S", "mean": -1.82, "tensor": [[-1.69, 0.41, 0.23], [0.08, -1.95, -0.6], [0.04, -0.56, -1.81]]}], "infrared_active_frequencies_cm-1": [32, 54, 63, 88, 153, 184, 209, 210, 319, 324, 349, 349], "permittivity_that_each_adds": [0.04, 0.01, 0.04, 0.18, 0.16, 0.13, 0.33, 0.32, 0.62, 0.0, 0.33, 0.37], "other_optical_frequencies_cm-1": [233, 255, 333], "highest_polar_longitudinal_frequency_cm-1": 384}, "structure": {"cell": {"a": 5.84, "c": 11.212}, "sites": [["Ag", "2a", 0, 0, 0], ["Ag", "2c", 0, 0.5, 0.25], ["Mg", "2b", 0, 0, 0.5], ["Sn", "2d", 0, 0.5, 0.75], ["S", "8g", 0.2305, 0.254, 0.6254]], "relaxed_in": "r²SCAN", "starting_structure": "a calculated one from the Alexandria database"}, "ground_state": {"method": "r²SCAN", "program": "dft", "energy_above_hull_meV_per_atom": 5, "magnetic_order": "none"}, "notes_on_the_results": {"notes": ["Of the 2.53 that the ions add to the mean permittivity, 0.62 comes from the vibration at 319 cm⁻¹ (kinetic energy 53% S, 33% Mg and 14% Sn), 0.37 from that at 349 cm⁻¹ (70% S and 22% Mg) and 0.33 from that at 209 cm⁻¹ (73% S and 19% Mg). The lowest vibration that adds 0.1 or more is at 88 cm⁻¹ (44% Ag, 33% Sn and 16% S), and adds 0.18. The polar vibrations' mean frequency, weighted by what each adds and taken over inverse squares, is 200 cm⁻¹. That leaves out those under 88 cm⁻¹, which together add only 0.09.", "The lowest optical vibration's kinetic energy is 82% Ag and 13% S, and the highest one's 70% S and 22% Mg."]}, "run_times": {"this_property": ["r²SCAN DFPT Γ-point phonons, permittivity and Born charges with their ground state (8 atoms, 128 k-points, 128-point k-mesh for the field's response in a reduced basis): 7.4 min on 16 vCPUs (Intel Xeon)."]}}